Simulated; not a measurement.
{"what": "Modifying a surface, as before an etch: added S, on bare Al(111)", "coverage": "12 S atoms in the cell, which is 14.5 per nm², or 1 for each (1×1) cell of the unreconstructed face", "series": "The coverage changes, through 1, 3, 4, 6, 9 and 12 in the cell.", "method": "Plane-wave PAW DFT in our DFT code, with a smooth cutoff centred on 570 eV, a shifted 4×4 mesh, a dipole correction, and Gaussian smearing of 0.2 eV, extrapolated to zero. Slabs and gases were relaxed in r²SCAN+rVV10. RPBE and rev-vdW-DF2 are single points on the r²SCAN+rVV10 structures and lattice, and of those only rev-vdW-DF2 has dispersion. The cell keeps the untreated lattice, so a modified layer can be strained. Energies have no zero-point, thermal or spin–orbit terms, and none is a barrier. Each slab's energy had a search for lower electronic states, spin-polarised ones included. Each gas is the lowest of a few shapes, in each functional's own lowest spin, which needn't be the measured ground state.", "starting_surface": "Al₆₀, over 82.7 Å². The slab was cut from the bulk crystal, with 5 atomic layers. The lowest 2 are held at the bulk's places.", "search": "Basin hopping with short anneals, on the learned potentials PET-MAD-XS and PET-MAD-S (1.6), which have no spin, tried 23,007 structures, with the added atoms on the surface, in its bonds and beneath it. From the lowest, 200 more were tried on another learned potential. The lowest structures at a lower coverage (repeated at other sites) and with other added elements were also tried here, first on a learned potential. The surface's own atoms could move, but none was added or lost. A structure didn't count if a molecule had come off, if two like added atoms had bonded, if one lay among the held atoms, or if it stood over 6 Å above the starting top. DFT calculated 20 of them and relaxed 11, with PET-MAD-S choosing the optimiser's steps. DFT ranked them without spin, apart from the few that had a search for lower states. The lowest in this cell needn't be the real surface's form, nor one that it can reach.", "known_errors": "This kind's check against measurements passed for structures, and missed for energies and levels. In r²SCAN+rVV10, 25 bond lengths of adatoms on metals, Si and Ge were off by a mean 1.3% (0.03 Å), and the commonest site was right in all 30 layers, though for I on Ni(100) the lowest structure was a rebuilt one, and not the measured overlayer. It overbound H, O, Cl and I on metals by a mean 12% of the bond to the free atom (0.41 eV in 14 cases, against a mark of 8%), and by 28% in the four with a halogen. On those 14, rev-vdW-DF2 erred by 12% and RPBE by 5%. They take the lowest calculated coverage, which can be below the measured one. In r²SCAN+rVV10, eight changes of a work function, ionisation energy or electron affinity were off by a mean 38% (0.51 eV, against a mark of 25%), and 11 of 12 measured signs were right. The largest error was 87% (2.6 eV), for O on diamond, where the search found a rebuilt layer that the real surface needn't have. Against nine measured enthalpies of reactions among main-group gases, the bare electronic energies were off by a mean 2% (0.16 eV) in r²SCAN+rVV10, 8% in RPBE, 5% in rev-vdW-DF2 and 2% in HSE06. Against four of tungsten's fluorides, which also lack spin–orbit coupling, r²SCAN+rVV10 overbound by a mean 7% (0.9 eV). Removal energies haven't been checked against measurements, and aren't etch rates. They can jump by several eV between coverages, with how well the hole heals. Of about 1,600 whose remaining atoms another calculation also reached, a fifth were over 10% lower with the rest in its lowest known form. RPBE's removal energies can be far below the others'. In one test each on Si, TiN and HfO₂, relaxing the slabs in RPBE at its own volume raised them by 1, 5 and 19% (up to 0.65 eV), which closed under a fifth of that difference. A second search, twice as hard and from another seed, ended over 0.05 eV a cell above or below the first in 3 of 78 plain overlayers, and in 33 of 76 rebuilt layers. Those 33 differed by a median 3% of the mean reaction energy (0.04 eV), and four by over 10%. On the same structures and one k-point, VASP differed from our DFT code by a mean 0.7% in both 173 reaction energies (0.01 eV) and 100 removal energies (0.03 eV). Lower structures can still have been missed. A rebuilt layer's shift of levels depends on the structure that its search ended in, which all the methods share. In 76 such layers a second search moved it by a mean 22% (0.24 eV) in r²SCAN+rVV10, and by up to 2 eV, with a change of sign. It moved 78 plain overlayers' shifts by a mean 4%, and seven of those by 0.05 to 0.5 eV.", "lowest_structure_in_r²SCAN+rVV10": "Back bonds broken in the cell: 51. Added atoms that lie beneath a neighbour: 5. Atoms other than H, N, O, S and halogens that lie over 1.2 Å from the starting places that they best match: 8 Al (up to 4.5 Å; 7 lifted by over 1.5 Å, and at most 3.2). With so many moved, another matching of the atoms could give far fewer broken and new bonds. New bonds among the surface's own atoms: 1 Al–Al.", "reaction_energies_eV (negative is downhill)": [{"reaction": "1/2 S₂(g) → S(surface)", "mean_from_the_starting_surface": {"r²SCAN+rVV10": -2.64, "RPBE": -2.09, "rev-vdW-DF2": -2.59}, "methods_on_its_sign": "they agree", "mean_from_9_to_12_in_the_cell": {"r²SCAN+rVV10": -2.82, "RPBE": -2.19, "rev-vdW-DF2": -2.71}}, {"reaction": "S(g) → S(surface)", "mean_from_the_starting_surface": {"r²SCAN+rVV10": -5.06, "RPBE": -4.43, "rev-vdW-DF2": -5.05}, "methods_on_its_sign": "they agree"}, {"reaction": "H₂S(g) → S(surface) + H₂(g)", "mean_from_the_starting_surface": {"r²SCAN+rVV10": -1.82, "RPBE": -1.32, "rev-vdW-DF2": -1.82}, "methods_on_its_sign": "they agree"}], "taking_off_an_atom": {"about": "The energy to take one atom of the surface into the gas, alone or with ligands from within 5 Å. PET-MAD-S ranked up to 12 unlike atoms that have enough within that reach, mostly with only their own and the nearest others, and DFT relaxed what the easiest of those left behind. That had no further search, so each value is an upper bound on its reaction's energy in this cell. A lone atom was taken from a modified site. Bonds and moves are net changes, since a like atom can drop into the hole. Only these products were tried.", "from_this_surface": [{"leaves_as": "Al(g)", "its_unpaired_electrons_in_r²SCAN+rVV10": 1, "energy_eV": {"r²SCAN+rVV10": 3.9, "RPBE": 3.29, "rev-vdW-DF2": 3.6}, "methods_on_the_sign": "they agree", "bonds_cut": {"Al–Al": 6, "Al–S": 1}, "net_bonds_gained_by_the_rest": {"Al–Al": 2, "Al–S": -1}, "atoms_tried": 9, "largest_move_of_the_rest_Å": 1.14}], "from_the_starting_surface": [{"leaves_as": "Al(g)", "its_unpaired_electrons_in_r²SCAN+rVV10": 1, "energy_eV": {"r²SCAN+rVV10": 4.39, "RPBE": 3.73, "rev-vdW-DF2": 3.83}, "methods_on_the_sign": "they agree", "bonds_cut": {"Al–Al": 9}, "atoms_tried": 1, "largest_move_of_the_rest_Å": 0.04}]}, "the_modified_layer": {"about": "All in r²SCAN+rVV10, as means over each group. For the surface's own atoms, two numbers are the values before and after the modification. Bonds are judged by distance. A back bond joins two of the starting surface's atoms, other than H and terminal groups, and counts as broken once it's 25% longer or another atom has gone into it. ICOHP (more negative for a stronger covalent bond, and not a bond energy) and the bond order ICOBI come from our DFT code's own, still provisional projection, and compare only between bonds of the same elements. Bader's charges are left out where their basins are in doubt. Löwdin's depend on the projection, and show only trends.", "added_atoms": [{"atoms": "7 S, bonded to 3 Al", "height_over_those_Å": 0.95, "Bader_charge_e": -1.59, "Löwdin_charge_e": -0.32, "S–Al": {"length_Å": 2.344, "range_Å": [2.28, 2.45], "ICOHP_eV": -4.87, "ICOBI": 0.7}}, {"atoms": "4 S, bonded to 3 Al, with at least one of those over 0.6 Å above it", "height_over_those_Å": -0.26, "Bader_charge_e": -1.64, "Löwdin_charge_e": -0.29, "S–Al": {"length_Å": 2.338, "range_Å": [2.21, 2.51], "ICOHP_eV": -4.69, "ICOBI": 0.66}}, {"atoms": "1 S, bonded to 2 Al, with at least one of those over 0.6 Å above it", "height_over_those_Å": -0.68, "Bader_charge_e": -1.54, "Löwdin_charge_e": -0.4, "S–Al": {"length_Å": 2.23, "range_Å": [2.16, 2.3], "ICOHP_eV": -5.92, "ICOBI": 0.85}}], "lowest_and_highest_added_atom_over_the_starting_top_Å": [0.7, 4.12], "mean_distance_to_the_nearest_like_added_atom_Å": {"S": 3.6}, "the_surface's_atoms": [{"atoms": "2 Al, bonded to 1 S of the added atoms", "rise_Å": 0.03, "Bader_charge_e": [0.01, 0.49], "change_of_Löwdin_charge_e": 0.0, "back_bonds_an_atom": {"before": 9.0, "kept": 6.0, "broken": 3.0}, "kept_back_bonds": {"to": "Al", "length_Å": [2.84, 2.861], "ICOHP_eV": [-1.84, -2.26], "ICOBI": [0.287, 0.371]}}, {"atoms": "2 Al, bonded to 2 S of the added atoms", "rise_Å": 0.18, "Bader_charge_e": [0.01, 1.12], "change_of_Löwdin_charge_e": 0.15, "back_bonds_an_atom": {"before": 9.0, "kept": 5.5, "broken": 3.5, "new": {"Al": 0.5}}, "kept_back_bonds": {"to": "Al", "length_Å": [2.841, 2.99], "ICOHP_eV": [-1.81, -1.65], "ICOBI": [0.282, 0.256]}}, {"atoms": "1 Al, bonded to 3 S of the added atoms", "rise_Å": 0.04, "Bader_charge_e": [0.01, 1.34], "change_of_Löwdin_charge_e": 0.38, "back_bonds_an_atom": {"before": 9.0, "kept": 3.0, "broken": 6.0}, "kept_back_bonds": {"to": "Al", "length_Å": [2.858, 3.143], "ICOHP_eV": [-1.48, -1.64], "ICOBI": [0.233, 0.249]}}, {"atoms": "2 lifted Al, bonded to 3 S of the added atoms", "rise_Å": 2.78, "Bader_charge_e": [0.01, 1.11], "change_of_Löwdin_charge_e": 0.34, "back_bonds_an_atom": {"before": 9.0, "kept": 0.5, "broken": 8.5, "new": {"Al": 0.5}}, "kept_back_bonds": {"to": "Al", "length_Å": [2.82, 2.612], "ICOHP_eV": [-2.21, -4.55], "ICOBI": [0.338, 0.802]}}, {"atoms": "5 lifted Al, bonded to 4 S of the added atoms", "rise_Å": 3.01, "Bader_charge_e": [0.01, 2.34], "change_of_Löwdin_charge_e": 0.59, "back_bonds_an_atom": {"before": 9.0, "kept": 0.0, "broken": 9.0}}], "broken_back_bonds_in_the_cell": 51}, "levels_eV": {"work_function_before_and_after": {"r²SCAN+rVV10": [4.19, 4.06], "RPBE": [4.02, 3.95], "rev-vdW-DF2": [4.24, 4.24]}, "its_change": {"r²SCAN+rVV10": -0.13, "RPBE": -0.07, "rev-vdW-DF2": 0.0}}, "other_structures": {"others_that_r²SCAN+rVV10_relaxed_to_within_0.01_to_0.2_eV_a_cell": 6}, "structure": {"about": "Relaxed in r²SCAN+rVV10, in Cartesian Å, and without its 36 deepest atoms.", "cell": [[9.77, 0.0, 0.0], [-4.885, 8.461, 0.0], [0.0, 0.0, 29.0]], "added": ["S 0.15 3.78 15.42", "S 3.04 6.19 15.31", "S 0.93 0.10 15.21", "S 7.16 1.30 15.16", "S 6.42 5.02 15.10", "S -0.47 7.42 15.08", "S 3.61 2.62 15.04", "S -0.34 1.79 12.25", "S -1.09 5.38 12.15", "S 5.88 2.75 12.11", "S 1.93 7.39 12.02", "S 2.90 0.45 12.00"], "others": ["Al -0.45 1.78 14.46", "Al -1.19 5.33 14.36", "Al 5.76 2.96 14.30", "Al 1.69 7.68 14.24", "Al 2.95 0.56 14.16", "Al 2.17 4.32 14.13", "Al 5.00 6.63 14.01", "Al 1.38 5.09 11.75", "Al 4.21 6.66 11.52", "Al -1.79 3.35 11.33", "Al 1.83 2.31 11.19", "Al 4.06 3.99 11.13", "Al 5.68 7.05 9.17", "Al 0.83 4.22 9.17", "Al 3.24 5.64 8.98", "Al -1.63 8.43 8.92", "Al 3.24 8.45 8.91", "Al 5.74 4.25 8.90", "Al 3.31 2.76 8.88", "Al -1.62 5.66 8.88", "Al 0.80 7.05 8.86", "Al 0.80 1.37 8.86", "Al 8.14 2.81 8.84", "Al 5.72 1.38 8.81"]}, "second_code": {"method": "r²SCAN+rVV10 single points on the same structures, in our DFT code and in VASP (600 eV), in eV. Both use one k-point, so they compare the codes and aren't converged values.", "1/2 S₂(g) → S(surface)": {"our DFT code": -2.71, "VASP": -2.7}}, "run_times": ["r²SCAN+rVV10 relaxation of the starting surface in our DFT code, with other functionals' single points (60 atoms): 284 s on 16 vCPUs (AMD EPYC).", "r²SCAN+rVV10 relaxations of a gas in our DFT code, with other functionals' single points, 5 runs (1 to 3 atoms): 29 to 1,029 s each on 8 vCPUs (AMD EPYC).", "relaxations with the treatment undone, on the learned potential PET-MAD-S (1.6): 41 s on 32 vCPUs (Intel Xeon).", "r²SCAN+rVV10 relaxations of the surfaces that products leave behind, in our DFT code, with other functionals' single points, 2 runs (59 to 71 atoms): 225 to 622 s each on 32 vCPUs (Intel Xeon).", "basin hopping on the learned potentials PET-MAD-XS and PET-MAD-S (1.6), 2 runs (72 atoms): 1,566 to 1,791 s each on 16 vCPUs (AMD EPYC, Intel Xeon).", "relaxations with a learned potential, and not DFT, 3 runs (72 atoms): 1 to 34 s each on one shared H100.", "r²SCAN+rVV10 relaxations of a coverage's candidates in our DFT code, with other functionals' single points (72 atoms): 1,835 s on 32 vCPUs (Intel Xeon).", "single point with r²SCAN+rVV10 in our DFT code, 2 runs (60 to 72 atoms): 80 to 145 s each on 16 vCPUs (AMD EPYC, Intel Xeon)."]}